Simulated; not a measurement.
{"formula": "Y2IrPtAl4", "space_group": "Amm2", "property": "orbital make-up of the electronic states", "method": {"name": "r²SCAN, with Löwdin's projections of the states", "program": "our DFT code", "known_error": "In our tests on 61 crystals, our DFT code and VASP agreed within 0.05 eV on a centre and 1 point on a share nine times in ten, but another choice of orbitals often changes a share by 10 to 60% of itself, and typically moves a centre by 0.1 eV, or by 0.3 for an early metal's d and 0.7 for a metal's p."}, "notes": ["Our DFT code projects the states on free atoms' orbitals, made orthogonal by Löwdin's method, and our own script averages over energy, so counts and shares are approximate.", "A shell's centre is the mean energy of the middle 80% of its filled states, over all its element's atoms, and its marks are the means around their 10% and 90% points. Its count includes its share of the bonds, so a formally empty shell has one too.", "Energies are from the Fermi level, and states are counted down to −12 eV, or −17 for Y 4d and Al 3p. A shell may have gaps between its marks, so its centre is a mean and needn't be a level. Weight in a distant band can pull a mark far out, and the centre too.", "Densities of states are of both spins, and are converged to about 5%, except beside narrow peaks and in dips. Those at the Fermi level are averaged over about 0.1 eV, so beside a steep edge they take in its tail.", "The rest of the states lies in shells that aren't named, such as most elements' outer s, or in no orbital, as between the atoms. Most metals' empty p shells aren't projected on, so their neighbours' counts and shares take in part of that weight.", "The d shell of Y is wide enough to take in part of the neighbours' states, so its weight in the filled states and at the Fermi level can be too high.", "These states are calculated without spin–orbit coupling, which would split Ir 5d and Pt 5d."], "values": {"filled_shells": {"Y 4d": {"electrons_per_atom": 2.0, "centre_eV": -2.43, "lower_mark_eV": -6.0, "upper_mark_eV": -0.3}, "Ir 5d": {"electrons_per_atom": 8.2, "centre_eV": -2.97, "lower_mark_eV": -4.7, "upper_mark_eV": -1.3}, "Pt 5d": {"electrons_per_atom": 9.0, "centre_eV": -4.15, "lower_mark_eV": -5.5, "upper_mark_eV": -2.5}, "Al 3p": {"electrons_per_atom": 2.2, "centre_eV": -3.05, "lower_mark_eV": -6.7, "upper_mark_eV": -0.5}}, "states_at_the_fermi_level_per_eV_per_atom": 0.54, "mean_states_per_eV_per_atom_in_ranges_from_the_fermi_level": {"−1.5 to 0 eV": 0.55, "−0.3 to 0 eV": 0.59, "0 to 0.3 eV": 0.44, "0 to 1.5 eV": 0.3}, "shares_at_the_fermi_level_percent": {"Y 4d": 39, "Al 3p": 37, "Ir 5d": 9, "Pt 5d": 4, "the rest": 11}, "states_at_the_fermi_level_per_eV_per_atom_of_its_element": {"Y 4d": 0.83, "Ir 5d": 0.39, "Pt 5d": 0.18, "Al 3p": 0.39}}, "structure": {"cell": {"a": 7.044, "b": 4.185, "c": 10.356}, "sites": [["Y", "2a", 0, 0, 0], ["Y", "2b", 0.5, 0, 0.1308], ["Ir", "2a", 0, 0, 0.2784], ["Pt", "2b", 0.5, 0, 0.8505], ["Al", "4c", 0.1932, 0, 0.7201], ["Al", "4c", 0.3033, 0, 0.4102]], "relaxed_in": "r²SCAN", "starting_structure": "a calculated one from the Open Quantum Materials Database"}, "ground_state": {"method": "r²SCAN", "program": "our DFT code", "energy_above_hull_meV_per_atom": 29, "magnetic_order": "none"}, "notes_on_the_results": {"notes": ["Within 1.5 eV of the Fermi level the density of states, per eV and atom and averaged over about 0.1 eV, is highest (0.63) at −0.90 eV. Within 1.5 eV of the Fermi level it is lowest (0.21) at +0.90 eV."]}, "run_times": {"this_property": ["Our DFT code, r²SCAN single point with density of states (8 atoms, 405 k-points, 2,890-point k-mesh for the density of states): 34 s on 16 vCPUs (AMD EPYC)."]}}